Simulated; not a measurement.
{"formula": "Ca[B(OH)4]2·2H2O", "space_group": "P2/c", "property": "large polarons", "method": {"name": "r²SCAN+rVV10, by Fröhlich's model and Feynman's solution of it, from the band masses, the Born charges and the vibrations at Γ, with the response to a field in r²SCAN", "program": "dft", "known_error": "In our tests on six simple semiconductors and halides, the electrons' coupling lay within 20% of the value that follows from measurements in five (listed by Devreese, arXiv:cond-mat/0004497) and was half of it in CuCl (whose measured phonon we took from memory), and holes, edges of d or f bands and compounds of Pb, Bi or Po weren't tested."}, "notes": ["Masses are in electron masses, at the polar phonons' energy from each band edge, and α is the Fröhlich coupling. The model leaves out short-range forces, which can trap a carrier whatever its α.", "The remaining notes are on the crystal's structure and ground state.", "The gap in r²SCAN+rVV10 is typically 20 to 30% too narrow, by our tests."], "structure": {"cell": {"a": 7.819, "b": 6.522, "c": 7.876, "beta": 104.43}, "sites": [["Ca", "2e", 0, 0.033, 0.25], ["H", "4g", 0.085, 0.3406, 0.0135], ["H", "4g", 0.2161, 0.4803, 0.2495], ["H", "4g", 0.3391, 0.1623, 0.8077], ["H", "4g", 0.3554, 0.2313, 0.4148], ["H", "4g", 0.3672, 0.3278, 0.0788], ["H", "4g", 0.3764, 0.0897, 0.1001], ["B", "4g", 0.1846, 0.2733, 0.5705], ["O", "4g", 0.0078, 0.225, 0.9646], ["O", "4g", 0.2286, 0.4817, 0.6336], ["O", "4g", 0.2279, 0.2532, 0.4007], ["O", "4g", 0.2718, 0.1129, 0.6931], ["O", "4g", 0.421, 0.2046, 0.0422]], "relaxed_in": "r²SCAN+rVV10", "starting_structure": "a measured one from the Crystallography Open Database"}, "values": {"electron_frohlich_coupling": 2.35, "electron_polaron_binding_meV": 192, "electron_polaron_mass_m_e": 0.89, "hole_frohlich_coupling": 6.51, "hole_polaron_binding_meV": null, "hole_polaron_mass_m_e": null, "mean_longitudinal_polar_phonon_meV": 79}, "ground_state": {"method": "r²SCAN+rVV10", "program": "dft", "energy_above_hull_meV_per_atom": 3, "magnetic_order": "none"}, "notes_on_the_results": {"notes": ["ε∞ is 2.37 and ε₀ is 4.97, and 1/ε∞ − 1/ε₀, as a mean over directions, is 0.219. The longitudinal polar modes that screen most lie between 28 and 209 meV. One mean stands for them only roughly.", "Electrons, at Γ: the conductivity mass is 0.56, and α uses ⟨√m⟩² = 0.55. Summed over the polar modes, α is 2.35, and with a mean phonon of 79 meV the length √(ħ/2mω) is 9.4 Å. The polaron is bound by 192 meV, and its mass is 0.89.", "Holes, at Γ: the conductivity mass is 4.9, and α uses ⟨√m⟩² = 4.2. Summed over the polar modes, α is 6.51, and with a mean phonon of 79 meV the length √(ħ/2mω) is 3.4 Å. The polaron is bound by 587 meV, and its mass is 69. With the band's anisotropy, the coupling adds to the polaron's mass, to first order, as α = 8.06 would in a round band. By direction and band, the masses run from about 1.6 to 13 or more, so one mass stands for them only roughly. The polaron's binding and mass count as no value, since so strongly coupled a carrier may well trap itself and hop, which a large polaron's model doesn't describe. Many carriers would lie further from the edge than the band was followed, so the conductivity mass and the polaron's mass are rough.", "Each band within 0.12 eV of an edge is calculated out to 0.4 Å⁻¹ from it, and interpolated smoothly between the calculated directions. The conductivity mass is from the carriers' mean squared speed in those bands, by Boltzmann's weights. Their kT is set to two fifths of the phonons' energy, so that a parabolic band's current would be carried at that energy.", "For the coupling and the range of masses, a band is taken as a parabola in each direction, which understates α and the polaron's mass where it flattens further out. Where it doesn't reach the phonons' energy, the parabola is fitted where it comes nearest to that, and is rough. In the coupling, a split-off band counts by its Boltzmann factor at 300 K, or is left out if it's over 0.04 eV away and flat in some direction. A polaron's mass is the conductivity mass times the factor that Feynman's whole solution gives for the ellipsoid that best fits its band.", "The remaining notes are on the crystal's structure and ground state.", "Its volume ends 6% smaller than in the measured structure from which it began. The calculation leaves out thermal and zero-point expansion."]}, "run_times": {"this_property": ["r²SCAN+rVV10 finite-difference Γ-point phonons with their ground state (50 atoms, 24 k-points): 6.6 min on 16 vCPUs (Intel Xeon).", "r²SCAN DFPT permittivity and Born charges with their ground state (50 atoms, 24 k-points, further k-points of its own for the field's response): 29 s on 16 vCPUs (Intel Xeon).", "r²SCAN+rVV10 single point with band energies (50 atoms, 24 k-points, bands at 105 k-points): 11 s on 16 vCPUs (AMD EPYC).", "Together these used 1.9 vCPU-hours."]}}